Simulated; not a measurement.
{"formula": "PbSe", "space_group": "Fm-3m", "property": "the electronic permittivity and Born charges in a chosen functional, on the same structure", "method": {"name": "the electrons' response, starting from the crystal as relaxed in r²SCAN+rVV10", "program": "our DFT code", "settings": {"functional": "hse06"}, "run_in": "HSE06", "as_run": ["Our DFT code calculated the response to a field by perturbation theory in HSE06, on the structure from r²SCAN+rVV10."], "by_quantity": ["birefringence: HSE06, on the structure from r²SCAN+rVV10, of the electrons alone, at long wavelengths; in size", "electronic permittivity: HSE06, on the structure from r²SCAN+rVV10", "refractive index: HSE06, on the structure from r²SCAN+rVV10, of the electrons alone, at long wavelengths"], "in_general": "Perturbation theory in the chosen functional, with no U, gives the electrons' response to a uniform field, with local fields and exchange and correlation. The structure and magnetic order stay the ground state's, so a difference between functionals is the electrons' alone. Against about 20 crystals' measurements, the mean permittivity in PBEsol was typically 10% high, in r²SCAN 4% high and in HSE06 2% off, more at narrow gaps. Our DFT code, or in a repeat VASP, gives the permittivity and the Born charges, and our own scripts impose the crystal's symmetry and the charges' sum rule, and take square roots for the indices."}, "notes": ["Our DFT code calculated the response to a field by perturbation theory in HSE06, on the structure from r²SCAN+rVV10."], "values": {"electronic_permittivity_in_HSE06": 16.6, "refractive_index_in_HSE06": 4.074, "birefringence_in_HSE06": 0}, "structure": {"cell": {"a": 6.14}, "sites": [["Pb", "4a", 0, 0, 0], ["Se", "4b", 0.5, 0.5, 0.5]], "relaxed_in": "r²SCAN+rVV10", "starting_structure": "a measured one from the Crystallography Open Database"}, "notes_on_the_results": {"notes": ["Electronic permittivity ε∞, with the ions held: 16.60. Well below the gap and above the vibrations, the mean gives a refractive index of 4.074.", "Born charges in e, as means over directions: Pb +4.82, Se −4.82."]}, "run_times": {"this_calculation": ["Our DFT code, HSE06 single point (2 atoms, 5×5×5 k-mesh): 5 s on 16 vCPUs (Intel Xeon).", "Our DFT code, HSE06 DFPT permittivity and Born charges with their ground state (2 atoms, 5×5×5 k-mesh, 8×8×8 non-uniform k-mesh for the field's response in a reduced basis, 3×3×3 k-mesh for the exact exchange in that response): 39 s on 16 vCPUs (Intel Xeon).", "Together these used 12 vCPU-minutes."]}}